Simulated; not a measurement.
{"step": "Al(Me-amd)(C2H5)* → Al(Me-amd)* + C2H5*", "abbreviations": {"Me-amd": "N,N'-dimethylacetamidinate, C4H9N2"}, "face": "CoAl(110)", "about": "Part of a network of reactions for the thermal atomic layer deposition of CoAl on itself. The slab was cut from the crystal at rev-vdW-DF2's lattice (a = 2.839 Å), and is 6.2 Å thick, with its lowest 50% of atoms held and Al and Co outermost. It's the face that NiAl and RhAl have lowest in rev-vdW-DF2, and its surface energy is 5% above that of CoAl's own lowest, (210), at the middle of the film's range of chemical potentials. In rev-vdW-DF2's tests of this slab with Cl, CO and an adatom, a finer k-mesh than the energies' moved an energy of adsorption by up to 0.02 eV (0.8%), a wider cell (where the site was the same) by 0.006 eV (0.3%), and more held layers by 0.04 eV (1.9%), where the percentages are of those energies' mean size. The clean slab has no moment in rev-vdW-DF2, but r²SCAN+rVV10 has a magnetic state that is 41 meV an atom lower, which isn't used.", "method": "Plane-wave PAW DFT in our DFT code. rev-vdW-DF2 made the structures and vibrations, from starts that learned potentials proposed, and r²SCAN+rVV10, optB88-vdW and RPBE are single points on those structures. optB88-vdW is close kin to rev-vdW-DF2, so their agreement shows little, and RPBE has no dispersion, so it binds large fragments too weakly. A star marks what is adsorbed. Each fragment is alone in its cell on a clean face, where a film that grows is crowded and rough. Energies are electronic, with no zero-point energy unless they say so. The slab is Al32Co32, with its lowest 32 atoms held, in a cell of 0.91 nm² by 25 Å, with a dipole correction. Its k-mesh is 2×2 shifted for structures and 3×3 shifted for energies, which are extrapolated from a Gaussian smearing of 0.2 eV. Each energy had a search for lower electronic states. rev-vdW-DF2's also tested for a magnet, and the other methods have spin only where it found one. Wavenumbers are with the slab held still, so by the reduced mass the stretch of a bond to one of its atoms is too low, by up to about half where that atom is much the lighter. Reactants and products are each at their lowest found, and apart, from runs that aren't among those timed here. Atoms count as bonded within 1.22 times the sum of their covalent radii plus 0.1 Å, and hollows of different stacking aren't told apart.", "search": "The learned potential PET-MAD began 18 scans and 40 guesses with the bonds half made, and refined the lowest, which it also tried at 24 other places. Another learned potential climbed from 32 copies of the lowest tops. DFT tried 3 of the lowest paths, and a lower one may exist. Moves between sites and conformers are taken to be faster than the step. One calculator jumped between all these structures, which is the likely cause of any warning on its trajectory's energy.", "known_errors": ["Against 15 barriers of small molecules on Ru, Rh, Ir and NiAl, derived from measurements (three are those of functionals that match molecular beams, one of them RPBE), the mean absolute error was 0.41 eV (46% of the mean size) in rev-vdW-DF2, 0.50 (55%) in r²SCAN+rVV10, 0.35 (39%) in optB88-vdW and 0.16 (18%) in RPBE. On average rev-vdW-DF2 put the 7 from the gas 0.56 eV (77%) too low, the 5 splittings on the surface 0.29 eV (31%) too low and the 3 recombinations 0.28 eV (22%) too high. In rev-vdW-DF2, 29 differences between them of over 0.2 eV (0.87 on average) were 58% off, and 86% had the right sign. So rev-vdW-DF2 missed our pass mark (0.2 eV and 25%, with differences under 50% off and 85% right in sign). RPBE met it. Trends between faces are barely tested. No measured case had a halogen, a precursor or a large ligand, or was on Mo or a silicide.", "In all 26 whole reactions that were checked against tabulated enthalpies (of metal halides, carbonyls and RuO₄), all four methods put the way from the gaseous precursor to the film too far uphill, by a mean 1.6 to 1.9 eV a molecule (47% to 57% of the mean size). Their spread doesn't show this error, and how it's shared among the steps is unknown.", "A random 162 steps were searched again on PET-MAD alone, about three times as hard and from another seed. In rev-vdW-DF2 its top was over 0.1 eV lower (about 14% of a typical barrier) in 24, and that much higher in 11. Only 10 of the lower ones were converged saddles that lead to the products, and those were at most 0.5 eV lower.", "As a test of the program alone, VASP made r²SCAN+rVV10 single points on the same structures for 1099 steps of smaller fragments without spin. Its barriers differed from our DFT code's by a mean 0.004 eV (0.6% of their mean size), and by at most 0.03."], "outcome": "The top is a saddle that was converged on DFT's forces, with a negative curvature along its mode. DFT relaxations from its two sides gave the structures before and after it. Those could stop at 0.05 eV/Å, so either may be a shelf and no true minimum.", "top_above_the_reactants_eV": {"rev-vdW-DF2": 0.26, "r²SCAN+rVV10": 0.24, "optB88-vdW": 0.33, "RPBE": 0.01, "range": "0.32 eV, 152% of their mean size (0.09 eV without RPBE)"}, "reaction_energy_eV": {"rev-vdW-DF2": -0.19, "r²SCAN+rVV10": -0.32, "optB88-vdW": -0.04, "RPBE": -0.56, "range": "0.52 eV, 187% of their mean size (0.28 eV without RPBE)", "signs": "agree"}, "rates": {"about": "By transition-state theory, at kT/h over the highest in free energy of the top and the two sides, with no tunnelling, diffusion or count of equivalent paths. Where two fragments meet, a constant is per site, and is to be multiplied by both coverages. The adsorbate's atoms vibrate harmonically on a rigid slab, with imaginary modes and those under 50 cm⁻¹ raised to that, which understates the entropy of what is loosely bound.", "°C": [200, 300, 400], "forward": {"rev-vdW-DF2_zero_point_change_to_the_top_eV": -0.04, "rev-vdW-DF2_prefactor_over_the_top_at_300_°C_per_s": "2.4e+13", "log10_rate_constant_per_s": {"rev-vdW-DF2": [11.0, 11.4, 11.8], "r²SCAN+rVV10": [11.1, 11.6, 11.9], "optB88-vdW": [10.2, 10.8, 11.2], "RPBE": [13.0, 13.1, 13.1], "range": [2.8, 2.3, 1.9], "range_without_RPBE": [0.9, 0.8, 0.7]}}, "backward": {"rev-vdW-DF2_zero_point_change_to_the_top_eV": 0.03, "rev-vdW-DF2_prefactor_over_the_top_at_300_°C_per_s": "2.2e+12", "log10_rate_constant_per_s": {"rev-vdW-DF2": [7.3, 8.1, 8.8], "r²SCAN+rVV10": [6.1, 7.2, 7.9], "optB88-vdW": [8.1, 8.8, 9.4], "RPBE": [5.3, 6.5, 7.4], "range": [2.8, 2.3, 2.0], "range_without_RPBE": [2.0, 1.6, 1.5]}}}, "in_rev-vdW-DF2": {"apart": {"Al(Me-amd)(C2H5)*": "Al to 2 Al and 2 Co; N to 1 Co", "Al(Me-amd)*": "Al to 2 Al and 2 Co", "C2H5*": "C to 1 Al and 2 Co"}, "along_the_path": {"before": {"eV_against_the_top_on_the_structures_mesh": -0.06, "parting_Al1–C2_Å": 2.22, "bonded": "Al to 2 Al and 2 Co; C to 1 Co"}, "top": {"eV_against_the_top_on_the_structures_mesh": 0.0, "parting_Al1–C2_Å": 2.53, "bonded": "Al to 2 Al and 2 Co; C to 1 Co"}, "after": {"eV_against_the_top_on_the_structures_mesh": -0.28, "parting_Al1–C2_Å": 3.11, "bonded": "Al to 2 Al and 2 Co; C to 2 Co; H to 1 Co"}}, "at_the_top": {"bonds_to_the_slab_Å": {"Al1–Co(s)": [2.34, 2.43], "Al1–Al(s)": [2.77, 2.88], "C2–Co(s)": [2.13]}, "own_bonds_Å": {"Al1–C2": 2.53, "C2–C5": 1.54, "Al1–N13": 1.96, "C9–N13": 1.45, "Al1–C14": 2.35, "N13–C14": 1.34, "C14–C15": 1.49, "Al1–N19": 1.93, "C14–N19": 1.34, "N19–C20": 1.45}, "bader_charge_e": 0.63, "bader_charges_e": {"Al1": 1.94, "C2": -0.35, "C5": 0.01, "C9": 0.35, "N13": -1.35, "C14": 0.98, "C15": 0.01, "N19": -1.36, "C20": 0.36}, "work_function_eV": {"clean": 5.0, "with_it": 3.29}, "d_band_centre_of_the_bonded_atoms_when_clean_eV": -0.72, "largest_move_of_a_slab_atom_Å": 0.3, "wavenumbers_cm-1": "115i 36 41 53 58 76 88 93 110 118 135 158 174 176 223 227 230 262 283 328 362 501 545 558 577 588 799 892 937 944 959 1009 1061 1085 1104 1125 1139 1154 1186 1246 1346 1360 1380 1383 1403 1416 1417 1425 1433 1440 1441 1443 1446 1494 1515 2682 2845 2890 2891 2893 2933 2937 2940 2946 2990 2994 2998 3011 3054", "structure_Å": "Al1 0.00 0.00 1.83; C2 -1.24 -2.19 2.05; H3 -2.15 -2.84 1.92; H4 -1.65 -1.41 2.72; C5 -0.23 -3.04 2.86; H6 -0.58 -3.17 3.90; H7 -0.13 -4.06 2.43; H8 0.78 -2.62 2.89; C9 -1.91 1.88 3.66; H10 -2.46 1.57 4.56; H11 -2.62 1.92 2.83; H12 -1.52 2.90 3.81; N13 -0.85 0.94 3.32; C14 0.24 0.73 4.06; C15 0.55 1.39 5.36; H16 -0.35 1.80 5.83; H17 1.25 2.22 5.19; H18 1.03 0.69 6.05; N19 1.07 -0.12 3.43; C20 2.39 -0.45 3.90; H21 2.90 -1.05 3.13; H22 3.02 0.44 4.08; H23 2.37 -1.05 4.83; Al(s) -1.72 0.96 -0.11; Al(s) 1.64 -1.41 -0.08; Co(s) -0.87 -1.45 0.09; Co(s) 0.77 0.92 -0.17"}}, "run_times": ["a search for a fragment's poses with the learned potential PET-MAD (87 atoms): 1,813 s on 16 vCPUs (Intel Xeon).", "a search for a step's saddles with the learned potential PET-MAD (87 atoms): 1,510 s on 16 vCPUs (Intel Xeon).", "rev-vdW-DF2 search for a saddle and its ends in our DFT code, with the learned potential PET-MAD choosing the steps, 2 runs (87 atoms): 242 to 407 s each on 16 vCPUs (AMD EPYC).", "rev-vdW-DF2 relaxation of a slab in our DFT code (64 atoms): 17 s on 16 vCPUs (AMD EPYC).", "rev-vdW-DF2 single point on a slab in our DFT code, with a search for lower electronic states, 3 runs (64 to 87 atoms): 11 to 1,064 s each on 16 vCPUs (AMD EPYC, Intel Xeon).", "r²SCAN+rVV10 single point on a slab in our DFT code, with a search for lower electronic states, 2 runs (64 to 87 atoms): 66 to 90 s each on 16 vCPUs (AMD EPYC).", "optB88-vdW single point on a slab in our DFT code, with a search for lower electronic states, 2 runs (64 to 87 atoms): 23 to 33 s each on 16 vCPUs (AMD EPYC).", "RPBE single point on a slab in our DFT code, with a search for lower electronic states, 2 runs (64 to 87 atoms): 18 to 24 s each on 16 vCPUs (AMD EPYC, Intel Xeon).", "searches for saddles and their ends with a learned potential, and not DFT (87 atoms): 22 s on one shared H100.", "rev-vdW-DF2 force constants of an adsorbate by finite differences in our DFT code, 4 runs (87 atoms): 293 to 523 s each on 16 vCPUs (AMD EPYC, Intel Xeon)."]}